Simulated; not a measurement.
{"material": "amorphous Mg₀.₆Hf₀.₄O₁.₄ on monolayer WS₂", "family": "amorphous insulators on monolayer channels", "design": {"channel": "WS2", "host": "Mg", "guest": "Hf", "share": 0.4, "nitrogen": 0}, "what": "one periodic stack of amorphous Mg₀.₆Hf₀.₄O₁.₄ and monolayer WS₂, with two interfaces", "formula": "Hf21Mg31W12H8O77S24", "method": "A stack is periodic, with one perfect trigonal prismatic sheet of 12 formula units between the two faces of a film of the insulator. The film was melted and quenched alone by the learned potential PET-MAD, with every mass set to 25 u, and four hydrogens on each face, which extra anions balance (two H₂O in an oxide). Restraints kept it within 21 Å, the anions apart, and each hydrogen on an anion near its face. That potential, with D3's dispersion, laid the sheet on the film and set the stack's height. Then r²SCAN+rVV10 relaxed its atoms for up to about eight steps at Γ, and r²SCAN at one other k-point lined up the sheet and the film's middle by the potentials at their atoms. The insulator's edges are medians over 6 cells of the glass alone, which PET-MAD quenched and r²SCAN relaxed. They are from PBE0 with 1/ε∞ of exact exchange, in one snapshot of PET-MAD's zero-point and 300 K vibrations. The sheet is cut from the 2H crystal, as r²SCAN+rVV10 relaxes that. Its edges are the free sheet's in HSE06, each moved as spin–orbit coupling moves r²SCAN's. The code is our DFT code, but for the crystal, the spin–orbit shifts and the glass's ε∞, which are VASP's.", "check_against_measurements": {"summary": "This method failed its check, against 20 barriers for holes by photoemission on MoS₂ and WS₂ of one or more layers. A change of insulator was 1.31 eV off (root mean square), where 0.5 was allowed and predicting no change gives 1.28. The values were 1.0 eV off, and the worst, one each of TiO₂ and ZnO, 2.5 eV. Three changes of channel on silica were 0.95 eV off, against 0.57. Six conduction edges by internal photoemission were from 0.4 eV too low to 1.4 eV too high. These figures are from before hydrogen was tethered to the anions in the melt. The channel's gap, which the barrier for electrons subtracts, is unchecked, as are the density, the permittivity and the bonds.", "properties": {}}, "caveats": ["The barriers rest on the dipoles of the film's faces, which the potential and the assumed amount of hydrogen set, and the standard errors leave that out. The potential feels no long-range field, and nothing keeps a film unpolarised. So a stack's barriers are for the film's middle, between faces whose own can differ by 2 eV. An insulator that is grown on a sheet may meet it quite differently, and its screening of the sheet's gap isn't included.", "A stack has a gap if r²SCAN gives it over 0.3 eV at its one k-point. The others are averaged in, and the mean is unsound if they are the majority.", "By our own rule, a cell is partly crystallised if its cations' strongest Bragg peak is over half a perfect crystal's. Glassy ones have 0.15 to 0.4 of it, and some lie between.", "The hybrid's gaps of these glasses can miss those of real films by about 2 eV either way. Silica's is 9.9 eV against a measured 8.9 (Afanas'ev and Stesmans, 2000).", "The quick quench leaves defects in some films, such as molecules of water, or silicon with under four anions."], "this_stack": {"electron_barrier_ev": 3.092, "hole_barrier_ev": 1.028, "r2scan_gap_at_one_k_point_ev": 1.965}, "mean_of_all_stacks": {"electron_barrier_ev": 2.635, "hole_barrier_ev": 1.485, "percent_with_a_gap": 100.0}, "partly_crystallised": false, "strongest_bragg_peak_of_the_cations": 0.43, "closest_pair_across_without_hydrogen": {"atoms": "S–O", "angstrom": 3.14}, "hydrogens_on_no_anion": 0, "oxygens_with_two_or_more_hydrogens": 0, "quench_ps": 15.6, "structure_from_learned_potential": {"lattice_angstrom": [[10.97, 0.0, 0.0], [-5.485, 9.5, 0.0], [0.0, 0.0, 23.849]], "sites_fractional": [["W", 0.1815, 0.6818, 0.0648], ["S", 0.8488, 0.349, 0.9985], ["S", 0.847, 0.3498, 0.1297], ["W", 0.347, 0.015, 0.0643], ["S", 0.0154, 0.6829, 0.9987], ["S", 0.0148, 0.6835, 0.1287], ["W", 0.1816, 0.1827, 0.0649], ["S", 0.8486, 0.8502, 0.9989], ["S", 0.848, 0.8487, 0.13], ["W", 0.3482, 0.5156, 0.0648], ["S", 0.015, 0.1824, 0.9994], ["S", 0.0149, 0.183, 0.1307], ["W", 0.5152, 0.8499, 0.0651], ["S", 0.1817, 0.5151, 0.9992], ["S", 0.1819, 0.5158, 0.1305], ["W", 0.5151, 0.3506, 0.0636], ["S", 0.1816, 0.0169, 0.9989], ["S", 0.1817, 0.0162, 0.1302], ["W", 0.6822, 0.6827, 0.0642], ["S", 0.3472, 0.3488, 0.9988], ["S", 0.3491, 0.3495, 0.1301], ["W", 0.8482, 0.0161, 0.0649], ["S", 0.5146, 0.684, 0.9996], ["S", 0.5156, 0.6826, 0.13], ["W", 0.6823, 0.1824, 0.0638], ["S", 0.3475, 0.8479, 0.0], ["S", 0.3482, 0.8495, 0.1304], ["W", 0.8477, 0.5158, 0.0637], ["S", 0.5146, 0.1819, 0.9984], ["S", 0.515, 0.1833, 0.1277], ["W", 0.015, 0.8501, 0.0642], ["S", 0.6819, 0.5167, 0.998], ["S", 0.6814, 0.5159, 0.1292], ["W", 0.0147, 0.349, 0.0649], ["S", 0.6815, 0.0152, 0.9991], ["S", 0.6813, 0.017, 0.1302], ["Mg", 0.839, 0.2721, 0.6234], ["Hf", 0.2791, 0.235, 0.529], ["O", 0.08, 0.174, 0.5084], ["O", 0.3485, 0.8244, 0.4998], ["O", 0.742, 0.8857, 0.361], ["O", 0.4935, 0.4335, 0.2659], ["Mg", 0.2391, 0.024, 0.7497], ["O", 0.441, 0.5476, 0.8799], ["Hf", 0.6949, 0.4958, 0.7938], ["Hf", 0.8785, 0.8414, 0.3958], ["Mg", 0.4749, 0.6358, 0.6364], ["O", 0.2928, 0.4239, 0.377], ["O", 0.6688, 0.2179, 0.4098], ["Mg", 0.6338, 0.9438, 0.6213], ["O", 0.9204, 0.2682, 0.4337], ["O", 0.9137, 0.4888, 0.6293], ["O", 0.0743, 0.8405, 0.7818], ["Mg", 0.2803, 0.871, 0.569], ["O", 0.5244, 0.2902, 0.3492], ["O", 0.777, 0.4317, 0.4781], ["O", 0.1584, 0.653, 0.7228], ["O", 0.5768, 0.3902, 0.8565], ["O", 0.6822, 0.3607, 0.7313], ["O", 0.5176, 0.7873, 0.6988], ["O", 0.8928, 0.0266, 0.7827], ["O", 0.7992, 0.425, 0.3346], ["O", 0.4937, 0.3664, 0.519], ["O", 0.8664, 0.5621, 0.2408], ["O", 0.1656, 0.553, 0.4696], ["Mg", 0.9446, 0.0889, 0.5689], ["Mg", 0.6425, 0.5759, 0.5059], ["O", 0.3282, 0.6928, 0.6033], ["O", 0.7504, 0.0521, 0.5549], ["O", 0.5682, 0.823, 0.8104], ["Mg", 0.4121, 0.2338, 0.2718], ["Mg", 0.4904, 0.1533, 0.5781], ["Mg", 0.1811, 0.4861, 0.7349], ["Hf", 0.2113, 0.1904, 0.3679], ["O", 0.4855, 0.4458, 0.7637], ["Mg", 0.8372, 0.3199, 0.7915], ["Mg", 0.9707, 0.1096, 0.6951], ["Mg", 0.0764, 0.6699, 0.7995], ["O", 0.3036, 0.9183, 0.406], ["Mg", 0.5482, 0.8095, 0.33], ["O", 0.5465, 0.5009, 0.654], ["O", 0.1644, 0.7898, 0.2821], ["Hf", 0.6858, 0.9599, 0.7496], ["O", 0.1782, 0.6431, 0.8647], ["O", 0.3878, 0.1671, 0.6915], ["O", 0.0034, 0.3214, 0.7564], ["O", 0.3321, 0.5871, 0.7873], ["O", 0.9672, 0.928, 0.586], ["O", 0.466, 0.9811, 0.6255], ["Hf", 0.3915, 0.6949, 0.8541], ["Mg", 0.0253, 0.6645, 0.6696], ["Mg", 0.7956, 0.7752, 0.6227], ["O", 0.6056, 0.501, 0.4178], ["Hf", 0.3717, 0.3142, 0.831], ["O", 0.1906, 0.2565, 0.8719], ["O", 0.414, 0.8954, 0.874], ["Mg", 0.1703, 0.3681, 0.614], ["Mg", 0.0195, 0.2958, 0.2881], ["O", 0.5217, 0.9832, 0.3333], ["O", 0.648, 0.2724, 0.626], ["O", 0.6738, 0.9908, 0.4502], ["Hf", 0.1621, 0.7633, 0.4489], ["O", 0.5551, 0.188, 0.251], ["Hf", 0.7447, 0.1776, 0.4904], ["O", 0.2192, 0.2655, 0.7618], ["Mg", 0.9579, 0.8229, 0.5195], ["Hf", 0.0461, 0.2141, 0.8146], ["Mg", 0.1577, 0.0147, 0.6272], ["O", 0.0426, 0.8509, 0.4436], ["O", 0.2931, 0.4779, 0.6741], ["O", 0.5559, 0.1577, 0.5035], ["Mg", 0.4734, 0.9112, 0.4251], ["Mg", 0.6719, 0.8569, 0.5089], ["O", 0.0695, 0.7156, 0.5312], ["Mg", 0.4719, 0.043, 0.8188], ["Mg", 0.7187, 0.4782, 0.651], ["O", 0.6597, 0.1257, 0.7819], ["O", 0.2545, 0.4283, 0.5409], ["O", 0.9863, 0.2217, 0.6319], ["O", 0.1032, 0.4947, 0.3049], ["O", 0.8835, 0.5156, 0.8079], ["O", 0.6289, 0.7751, 0.5885], ["O", 0.8633, 0.6887, 0.6842], ["O", 0.5075, 0.6538, 0.4897], ["Mg", 0.1994, 0.55, 0.3851], ["O", 0.2643, 0.0865, 0.3155], ["O", 0.2529, 0.2421, 0.6165], ["O", 0.1858, 0.842, 0.643], ["O", 0.8537, 0.6851, 0.3434], ["O", 0.2859, 0.0603, 0.5573], ["Hf", 0.3364, 0.8098, 0.6811], ["Hf", 0.9033, 0.523, 0.5462], ["O", 0.5478, 0.62, 0.3345], ["Mg", 0.5276, 0.6468, 0.7604], ["Hf", 0.9871, 0.597, 0.3079], ["O", 0.3573, 0.132, 0.8155], ["O", 0.7855, 0.6113, 0.5672], ["O", 0.3949, 0.7144, 0.3909], ["Hf", 0.374, 0.3451, 0.6894], ["O", 0.3223, 0.2096, 0.4396], ["O", 0.1934, 0.2862, 0.288], ["O", 0.4043, 0.9606, 0.7403], ["Hf", 0.913, 0.8388, 0.743], ["Mg", 0.8709, 0.4131, 0.4106], ["O", 0.0463, 0.6089, 0.3915], ["O", 0.4046, 0.6856, 0.2647], ["O", 0.0789, 0.0111, 0.7024], ["Hf", 0.3594, 0.4912, 0.2941], ["Mg", 0.8353, 0.0855, 0.3866], ["O", 0.8312, 0.184, 0.3148], ["Hf", 0.6505, 0.5057, 0.3335], ["Hf", 0.5696, 0.1596, 0.6997], ["Hf", 0.3343, 0.6365, 0.5222], ["O", 0.7154, 0.0939, 0.6813], ["Mg", 0.3196, 0.9444, 0.3283], ["Hf", 0.5406, 0.2937, 0.4449], ["O", 0.7889, 0.7853, 0.4732], ["O", 0.9116, 0.3354, 0.5422], ["O", 0.797, 0.9066, 0.6908], ["Hf", 0.6558, 0.1915, 0.3258], ["Mg", 0.0696, 0.3459, 0.4919], ["O", 0.921, 0.2717, 0.8598], ["O", 0.0116, 0.0619, 0.3825], ["O", 0.729, 0.6937, 0.7831], ["Mg", 0.4747, 0.5893, 0.412], ["H", 0.3336, 0.7067, 0.2522], ["H", 0.1447, 0.8377, 0.2527], ["H", 0.8816, 0.6073, 0.205], ["H", 0.5741, 0.1719, 0.2131], ["H", 0.3449, 0.8896, 0.9005], ["H", 0.507, 0.5585, 0.9086], ["H", 0.1126, 0.5524, 0.8804], ["H", 0.8983, 0.2576, 0.8991]]}, "structure_after_r2scan": {"lattice_angstrom": [[10.97, 0.0, 0.0], [-5.485, 9.5, 0.0], [0.0, 0.0, 23.849]], "sites_fractional": [["W", 0.1245, 0.7212, 0.064], ["S", 0.7915, 0.3879, 0.9978], ["S", 0.7902, 0.3872, 0.13], ["W", 0.2904, 0.0548, 0.0637], ["S", 0.9581, 0.7212, 0.998], ["S", 0.9582, 0.7219, 0.1295], ["W", 0.1253, 0.2216, 0.0644], ["S", 0.7921, 0.8886, 0.9975], ["S", 0.7906, 0.8872, 0.1294], ["W", 0.2909, 0.5543, 0.0638], ["S", 0.9587, 0.2217, 0.9987], ["S", 0.9576, 0.2209, 0.1302], ["W", 0.4574, 0.8882, 0.0629], ["S", 0.1234, 0.5536, 0.9985], ["S", 0.1246, 0.5548, 0.1301], ["W", 0.4575, 0.3888, 0.0639], ["S", 0.1243, 0.0555, 0.9979], ["S", 0.1246, 0.0543, 0.13], ["W", 0.6249, 0.7216, 0.0631], ["S", 0.2902, 0.3872, 0.9982], ["S", 0.2919, 0.3892, 0.1304], ["W", 0.7912, 0.0543, 0.0637], ["S", 0.4567, 0.7209, 0.9972], ["S", 0.4587, 0.7224, 0.1285], ["W", 0.6245, 0.2218, 0.0635], ["S", 0.2896, 0.8879, 0.9979], ["S", 0.2919, 0.8884, 0.1295], ["W", 0.7915, 0.5542, 0.0639], ["S", 0.4572, 0.2219, 0.9977], ["S", 0.4569, 0.2217, 0.1293], ["W", 0.9581, 0.8884, 0.0637], ["S", 0.6255, 0.5542, 0.9983], ["S", 0.625, 0.5559, 0.1295], ["W", 0.9572, 0.3878, 0.0644], ["S", 0.6252, 0.0555, 0.9975], ["S", 0.6238, 0.0537, 0.1287], ["Mg", 0.8551, 0.2639, 0.6222], ["Hf", 0.297, 0.2232, 0.5276], ["O", 0.0978, 0.164, 0.5079], ["O", 0.3625, 0.8114, 0.4994], ["O", 0.7574, 0.8709, 0.3609], ["O", 0.4995, 0.4163, 0.2589], ["Mg", 0.2429, 0.0397, 0.7557], ["O", 0.4543, 0.5362, 0.8883], ["Hf", 0.7141, 0.4877, 0.7968], ["Hf", 0.8956, 0.8317, 0.3983], ["Mg", 0.4876, 0.6222, 0.6376], ["O", 0.3107, 0.4126, 0.3745], ["O", 0.6815, 0.2087, 0.4089], ["Mg", 0.6537, 0.9338, 0.6222], ["O", 0.9342, 0.2565, 0.4327], ["O", 0.9298, 0.4799, 0.63], ["O", 0.0906, 0.8446, 0.7837], ["Mg", 0.2907, 0.8574, 0.5688], ["O", 0.5472, 0.2858, 0.3429], ["O", 0.7949, 0.4334, 0.4765], ["O", 0.1777, 0.6496, 0.7249], ["O", 0.5988, 0.3933, 0.8624], ["O", 0.7035, 0.3531, 0.7336], ["O", 0.5264, 0.7655, 0.7], ["O", 0.8997, 0.0133, 0.7859], ["O", 0.8204, 0.4112, 0.3331], ["O", 0.508, 0.3625, 0.5158], ["O", 0.8269, 0.5555, 0.2522], ["O", 0.1843, 0.5426, 0.468], ["Mg", 0.9601, 0.0767, 0.5675], ["Mg", 0.66, 0.5686, 0.5044], ["O", 0.3401, 0.6786, 0.6046], ["O", 0.7651, 0.0398, 0.5541], ["O", 0.5771, 0.8031, 0.8129], ["Mg", 0.436, 0.2212, 0.2684], ["Mg", 0.5064, 0.1382, 0.579], ["Mg", 0.1958, 0.4805, 0.7352], ["Hf", 0.2282, 0.1815, 0.3651], ["O", 0.5034, 0.4298, 0.7668], ["Mg", 0.8626, 0.3144, 0.7903], ["Mg", 0.9667, 0.1038, 0.6956], ["Mg", 0.0941, 0.6727, 0.7997], ["O", 0.3148, 0.8986, 0.4037], ["Mg", 0.5658, 0.7981, 0.3269], ["O", 0.5658, 0.4927, 0.6579], ["O", 0.1635, 0.7853, 0.2803], ["Hf", 0.6875, 0.9443, 0.7518], ["O", 0.1897, 0.6285, 0.8634], ["O", 0.4031, 0.1515, 0.6971], ["O", 0.0239, 0.3011, 0.7523], ["O", 0.3428, 0.5582, 0.7908], ["O", 0.9808, 0.9167, 0.5873], ["O", 0.4841, 0.9692, 0.6252], ["Hf", 0.4022, 0.6755, 0.8554], ["Mg", 0.0434, 0.6579, 0.6698], ["Mg", 0.8073, 0.7624, 0.6232], ["O", 0.6251, 0.494, 0.4137], ["Hf", 0.3919, 0.3035, 0.8354], ["O", 0.2054, 0.2401, 0.8741], ["O", 0.4193, 0.8753, 0.8751], ["Mg", 0.1889, 0.3529, 0.615], ["Mg", 0.0324, 0.2903, 0.2904], ["O", 0.5355, 0.9717, 0.3307], ["O", 0.6623, 0.2626, 0.6277], ["O", 0.6851, 0.9779, 0.4489], ["Hf", 0.1758, 0.7497, 0.4494], ["O", 0.582, 0.1803, 0.2462], ["Hf", 0.7571, 0.1639, 0.4891], ["O", 0.2415, 0.2382, 0.7659], ["Mg", 0.9721, 0.8102, 0.5216], ["Hf", 0.0654, 0.1987, 0.8138], ["Mg", 0.1701, 0.005, 0.6288], ["O", 0.0583, 0.8388, 0.446], ["O", 0.3069, 0.4595, 0.6771], ["O", 0.5774, 0.1587, 0.5043], ["Mg", 0.4857, 0.8933, 0.4227], ["Mg", 0.6834, 0.8453, 0.5088], ["O", 0.0853, 0.7022, 0.5328], ["Mg", 0.493, 0.0298, 0.8208], ["Mg", 0.7379, 0.4701, 0.6538], ["O", 0.6861, 0.1215, 0.7866], ["O", 0.2701, 0.417, 0.5416], ["O", 0.0012, 0.2112, 0.629], ["O", 0.1164, 0.4917, 0.3013], ["O", 0.9049, 0.5102, 0.8081], ["O", 0.6394, 0.7613, 0.5884], ["O", 0.8813, 0.682, 0.6854], ["O", 0.5207, 0.6436, 0.4872], ["Mg", 0.2191, 0.5414, 0.3833], ["O", 0.2832, 0.0778, 0.3123], ["O", 0.2784, 0.2332, 0.6165], ["O", 0.2035, 0.8364, 0.6443], ["O", 0.8754, 0.6763, 0.3484], ["O", 0.3014, 0.0483, 0.5565], ["Hf", 0.3566, 0.8036, 0.6805], ["Hf", 0.9149, 0.5126, 0.5466], ["O", 0.5652, 0.607, 0.3286], ["Mg", 0.5412, 0.63, 0.7605], ["Hf", 0.9975, 0.5902, 0.3096], ["O", 0.3834, 0.1237, 0.8204], ["O", 0.8005, 0.6036, 0.5678], ["O", 0.4142, 0.7021, 0.3858], ["Hf", 0.3932, 0.3324, 0.6908], ["O", 0.341, 0.1999, 0.4364], ["O", 0.2011, 0.2757, 0.2869], ["O", 0.4539, 0.9499, 0.7415], ["Hf", 0.9245, 0.8333, 0.7434], ["Mg", 0.8861, 0.4039, 0.4108], ["O", 0.063, 0.5983, 0.3898], ["O", 0.4159, 0.6708, 0.2598], ["O", 0.0841, 0.0085, 0.7022], ["Hf", 0.3736, 0.4777, 0.2907], ["Mg", 0.8509, 0.0718, 0.3858], ["O", 0.8442, 0.1685, 0.3143], ["Hf", 0.6716, 0.4984, 0.3256], ["Hf", 0.5909, 0.1537, 0.7023], ["Hf", 0.3501, 0.6238, 0.5228], ["O", 0.7367, 0.0877, 0.6829], ["Mg", 0.3326, 0.9306, 0.3265], ["Hf", 0.5595, 0.2921, 0.4428], ["O", 0.8046, 0.7778, 0.4751], ["O", 0.9213, 0.3249, 0.5407], ["O", 0.8014, 0.8924, 0.6924], ["Hf", 0.6715, 0.1801, 0.3252], ["Mg", 0.084, 0.3354, 0.4917], ["O", 0.9627, 0.2862, 0.8574], ["O", 0.0305, 0.0508, 0.3822], ["O", 0.7445, 0.6821, 0.785], ["Mg", 0.4958, 0.5798, 0.4084], ["H", 0.3377, 0.6847, 0.2515], ["H", 0.1387, 0.852, 0.2654], ["H", 0.8344, 0.6263, 0.2263], ["H", 0.5927, 0.1318, 0.2147], ["H", 0.3371, 0.864, 0.8944], ["H", 0.5434, 0.553, 0.903], ["H", 0.1201, 0.5303, 0.8696], ["H", 0.9438, 0.2721, 0.897]]}, "definitions": "The barrier for holes is the channel's valence edge less the insulator's, and that for electrons is the insulator's conduction edge less the channel's. By our own rule, the glass's valence edge passes over one filled level for every 20 anions, which in oxides usually puts it 0.2 to 0.7 eV under the highest, and with nitrogen can put it further. Its conduction edge passes over up to as many empty levels that are spread over fewer than ten atoms.", "run_times": ["r²SCAN and HSE06 on the channel in our DFT code, 2 runs (3 to 12 atoms): 22 to 28 s each on 16 vCPUs (AMD EPYC, Intel Xeon).", "melt, quench and vibrations of the glass with PET-MAD, 6 runs (113 atoms): 3,678 to 3,972 s each on 4 vCPUs (AMD EPYC).", "r²SCAN relaxation of the glass in our DFT code, 6 runs (113 atoms): 161 to 482 s each on 16 vCPUs (AMD EPYC, Intel Xeon).", "levels of the glass in our DFT code, once with HSE06 and twice with dielectric-dependent PBE0, 6 runs (113 atoms): 420 to 601 s each on 16 vCPUs (AMD EPYC).", "melt and quench of the film with PET-MAD, 16 runs (137 atoms): 1,039 to 3,076 s each on 4 vCPUs (AMD EPYC, Intel Xeon).", "relaxation of the sheet on the film with PET-MAD and D3, 16 runs (173 atoms): 368 to 714 s each on 4 vCPUs (AMD EPYC).", "r²SCAN+rVV10 relaxation of the stack in our DFT code, 16 runs (173 atoms): 63 to 278 s each on 16 vCPUs (AMD EPYC, Intel Xeon)."]}